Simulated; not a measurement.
{"formula": "TaMnCo", "space_group": "Imma", "property": "optical response and colour of a metal", "method": {"name": "r²SCAN", "program": "dft", "known_error": "In our tests on 21 metals, its reflectance near 633 nm missed the measured one by 4 percentage points in the median, but by 19 to 28 in copper, TiN and AuAl₂, and in an earlier test by 38 in VN."}, "notes": ["The spectrum is that of independent particles, without local fields or spin–orbit coupling. The free electrons' damping isn't calculated, but taken as 0.1 eV. The transitions between bands are smeared by 0.1 eV, and their lifetimes, which would smooth peaks and dips, are left out.", "A reflectance is a flat surface's at normal incidence, and the colour is that of its mirror reflection in daylight. They and ε are means over polarisations. The film is free-standing and has that mean ε, and the sunlight is AM1.5G. The sphere is far smaller than the wavelength, and a value for a range is a mean over photon energy.", "These are the figures of the magnetic order that is given, and can change much with that order. The plasma energy and colour can be far off if the moments are false.", "The lowest plasmon is taken as the first energy at which ε₁ rises through zero with an ε₂ under 2, or under 5 if that zero is sharp. The strongest peak of energy loss can lie far higher. Over 8 eV ε₁ often grazes zero, so the plasmon can be many eV wide, and another zero could have counted. Its energy hasn't been tested against measurement.", "The remaining notes are on the crystal's structure and ground state.", "r²SCAN puts the magnetic metals Cr, Fe and Co too low in energy beside many of their compounds, so one that has been made can seem unstable, most of all where that element is among its competing phases.", "r²SCAN can give a metal moments that are too large, or that the real one lacks, and can choose the wrong order."], "values": {"unscreened_plasma_energy_of_free_electrons_eV": 3.0, "least_unscreened_plasma_energy_over_polarisations_eV": 2.83, "polarisation_of_plasmon_and_onset": "along a", "lowest_plasmon_eV": 20.25, "interband_onset_eV": null, "reflectance_percent": {"450 nm": 57, "550 nm": 60, "633 nm": 61, "650 nm": 61}, "permittivity_at_633_nm": {"ε1": 1.3, "ε2": 34}, "interband_ε2": {"0.5 eV": 66, "0.75 eV": 48, "1 eV": 43, "1.25 eV": 38, "1.5 eV": 35, "2 eV": 32, "3 eV": 19, "5 eV": 11}, "colour_CIELAB": {"L*": 82, "a*": 0, "b*": 2, "C*": 2}, "sunlight_absorbed_by_an_opaque_piece_percent": 39, "daylight_through_a_10_nm_film_percent": 14, "width_of_hyperbolic_range_eV": 0.0, "absorption_of_a_small_sphere_in_water_um2_per_um3": {"400 to 700 nm": 11, "700 to 1350 nm": 3.4}, "mean_interband_ε2_from_800_to_2500_nm": 44}, "structure": {"cell": {"a": 4.947, "b": 4.843, "c": 6.721}, "sites": [["Ta", "4e", 0, 0.25, 0.6296], ["Mn", "4c", 0.25, 0.25, 0.25], ["Co", "4a", 0, 0, 0]], "relaxed_in": "r²SCAN", "starting_structure": "a calculated one from the Alexandria database"}, "ground_state": {"method": "r²SCAN", "program": "dft", "energy_above_hull_meV_per_atom": 96, "magnetic_order": "ferromagnetic"}, "notes_on_the_results": {"notes": ["The free electrons' plasma energy is 3.00 eV (3.2 along a, 3.0 along b and 2.8 along c). The plasmon is given for light polarised along a, where the crystal conducts best. That polarisation's ε₁ first rises through zero at 0.76 eV, but with an ε₂ of 48 that is too damped to count as a plasmon. The lowest zero that is sharp, or has little loss, is the plasmon at 20.25 eV.", "For light polarised along a, the ε₂ of the transitions between bands is already over 1 at 0.3 eV, the lowest energy that is looked at, so no onset is given. A clear window, in which it stays under 1 just above the plasmon, is looked for only where the plasmon lies under 5 eV.", "At 633 nm, by axis, ε is −0.77 + 30i along a, 2.9 + 33i along b and 1.8 + 38i along c. Depending on the polarisation, it reflects 60% along a, 60% along b and 63% along c, a contrast of 3 points.", "The absorption of a small sphere of it in water has no strong, clear peak between 0.5 and 5 eV, but rises to 51 μm² per μm³ by 5 eV. The sphere's plasmon needs ε₁ near −3.5 and a small ε₂.", "From 1.84 eV to 2.21 eV, ε₁ is negative for one polarisation and positive for another, and that is the widest of several such stretches. But to count as hyperbolic it has to be larger in size than ε₂ in both, and no such range is 0.05 eV wide. Within that stretch it comes nearest at 2.08 eV, where ε is −0.11 + 28i along a, 2.2 + 32i along b and −1.4 + 32i along c."]}, "run_times": {"this_property": ["r²SCAN single point with independent-particle optics (6 atoms, 10×10×10 k-mesh, 106 bands, k·p interpolation between the k-points, spin-polarised): 3.5 min on 4 vCPUs (AMD EPYC)."]}}